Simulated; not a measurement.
{"material": "amorphous Al₅₃B₂₆Na₁₂Si₉ oxide", "family": "silicate glasses and oxynitrides", "design": {"base": "Al", "second": "Si", "second_percent": 9, "third": "B", "third_percent": 26, "fourth": "Na", "fourth_percent": 12, "nitrogen": 0}, "nominal_atomic_percent": {"Al": 21.86, "B": 10.72, "Na": 4.95, "O": 58.76, "Si": 3.71}, "method": "One cell of this glass, which learned potentials quenched from the melt and DFT then relaxed. One cell's values scatter about the glass's. Springs kept the hot anions from pairing. So fast a quench leaves more disorder than a real glass has, and the composition may really crystallise or unmix. VASP then calculated the cells in r²SCAN+rVV10 at one k-point, without spin. A cell counts as relaxed if no force is over 0.15 eV/Å. A learned potential proposes how the ions follow a strain or a field, and directions in which it slides are pinned. That can leave one cell's modulus a fifth too high. The moduli are Voigt's averages, an upper bound. Neighbours are counted within 1.32 times the cation's usual distance to its three nearest anions, and their means are over the cations. The mean bond length averages each kind of bond's median. The formation energy is from the elements' crystals and molecules, whose runs had their own cutoff and k-meshes, with no correction. The electrons' responses are plain r²SCAN's. The spectrum is of independent electrons on a finer mesh, with the empty bands raised by HSE06's shift. Tauc's line is fitted where α is 30,000 to 200,000 per cm, and no gap is given where it ends well below the cells' lowest transitions. The index is at 633 nm, from ε∞ in a finite field, with that spectrum's dispersion.", "check_against_measurements": {"summary": "Against measurements on dense films and bulk glasses of oxides and oxynitrides, this method's mean error, and its root-mean-square error in a change, were: density 1% low and 5% (45 cases); Young's modulus 18% low and 21% (29 cases); index 1% high and 3% (34 cases); dielectric constant κ 3% low and 37% (76 cases); Tauc gap 13% low and 23% (31 cases, and 1 with no value). Over amorphous materials of all sorts, they were 1% high and 2% for 50 bond lengths, and 1% high and 13% for 53 coordination numbers. No formation energy or thermal conductivity was compared.", "properties": {"density": {"bar": "met", "least_change_taken_as_resolved": "12%"}, "Young's modulus": {"bar": "missed, with an error in a change of 21% (23% among films), against a bar of 11% and 64% for predicting no change", "least_change_taken_as_resolved": "26%"}, "refractive index": {"bar": "missed, with an error in a change of 4.1% among films, against a bar of 3.5% and 19% for predicting no change", "least_change_taken_as_resolved": "7%"}, "dielectric constant κ": {"bar": "missed, with an error in a change of 37% (45% among films), against a bar of 15% and 90% for predicting no change", "least_change_taken_as_resolved": "57%"}, "Tauc gap": {"bar": "missed, with an error in a change of 23%, against a bar of 9% and 39% for predicting no change", "least_change_taken_as_resolved": "26%"}, "mean bond length": {"bar": "missed, with an error in a change of 2.7% among films, against a bar of 2% and 22% for predicting no change", "least_change_taken_as_resolved": "4%"}, "mean coordination number": {"bar": "missed, with an error in a change of 13% (15% among films), against a bar of 10% and 69% for predicting no change", "least_change_taken_as_resolved": "17%"}}}, "atoms_in_the_cell": {"Al": 22, "B": 11, "Na": 5, "O": 58, "Si": 3}, "density_g_per_cm3": 2.462, "youngs_modulus_gpa": 77.519, "mean_coordination": 4.049, "mean_bond_length_angstrom": 1.775, "formation_energy_ev_per_atom": -2.917, "static_dielectric_constant": 6.21, "refractive_index": 1.545, "tauc_gap_ev": 5.932, "bulk_modulus_gpa": 58.026, "shear_modulus_gpa": 30.344, "electronic_dielectric_constant": 2.356, "hse06_gap_between_levels_at_gamma_ev": 5.807, "failures": [], "structure_from_the_learned_potential": {"cubic_cell_side_angstrom": 10.763, "positions_angstrom": {"Al": [[7.288, 5.736, 9.139], [8.615, 6.454, 5.366], [6.72, 10.475, 3.186], [0.777, 8.897, 6.127], [3.525, 5.23, 4.585], [2.753, 4.292, 7.37], [1.701, 8.217, 8.945], [7.68, 3.975, 0.948], [8.587, 6.641, 2.297], [3.522, 7.345, 6.724], [9.314, 4.777, 7.579], [4.725, 2.297, 8.183], [7.568, 3.892, 3.623], [8.325, 9.446, 5.943], [9.424, 2.255, 9.63], [0.399, 10.625, 10.482], [5.042, 3.389, 2.524], [7.549, 2.88, 7.301], [9.088, 1.701, 2.095], [4.154, 5.764, 1.394], [10.008, 2.836, 4.97], [6.861, 0.243, 8.824]], "B": [[4.241, 1.236, 3.824], [0.49, 4.384, 9.381], [5.948, 8.034, 1.99], [0.973, 0.314, 2.226], [1.136, 4.773, 4.731], [5.425, 3.386, 5.596], [8.21, 10.484, 0.52], [5.148, 4.348, 10.35], [1.626, 6.062, 2.509], [10.758, 7.37, 3.769], [3.745, 6.359, 9.189]], "Na": [[4.465, 10.602, 6.282], [9.332, 8.758, 8.862], [1.472, 1.055, 7.928], [5.864, 6.76, 4.301], [3.462, 9.165, 1.109]], "O": [[1.916, 7.981, 7.179], [6.618, 7.229, 8.595], [6.736, 3.118, 2.127], [1.73, 10.366, 6.02], [5.795, 9.368, 2.191], [9.467, 10.156, 0.139], [7.99, 1.687, 8.575], [4.93, 8.427, 6.962], [10.658, 4.404, 4.547], [6.716, 4.893, 10.565], [4.91, 7.335, 1.465], [9.359, 7.217, 3.878], [2.456, 6.146, 1.497], [7.057, 7.399, 2.481], [0.61, 1.806, 5.213], [9.017, 6.02, 9.202], [9.736, 6.079, 6.582], [4.007, 2.041, 2.77], [8.823, 2.552, 3.66], [7.791, 10.158, 4.515], [1.977, 4.733, 5.807], [1.429, 10.43, 1.124], [5.225, 3.431, 9.356], [6.021, 3.214, 4.401], [0.187, 4.992, 10.587], [9.893, 9.265, 6.597], [3.215, 7.551, 9.516], [1.578, 4.567, 8.672], [7.583, 5.26, 4.726], [1.292, 9.852, 9.201], [3.773, 6.843, 5.117], [3.139, 2.622, 7.65], [10.718, 1.21, 2.16], [1.928, 5.217, 3.622], [5.901, 2.645, 6.715], [5.348, 0.478, 4.009], [9.033, 3.163, 6.415], [10.134, 3.698, 8.778], [7.968, 0.293, 1.841], [0.32, 7.452, 9.631], [3.675, 5.892, 7.85], [4.518, 5.036, 3.106], [4.423, 5.654, 10.135], [4.639, 4.064, 0.886], [7.181, 10.401, 10.404], [5.265, 0.676, 8.391], [7.264, 9.68, 7.557], [4.365, 4.194, 5.793], [8.792, 2.655, 0.498], [7.545, 4.525, 7.894], [8.413, 4.906, 2.238], [3.303, 1.243, 4.881], [1.575, 0.005, 3.419], [0.486, 6.794, 2.619], [0.747, 7.982, 4.652], [9.299, 7.036, 0.78], [7.451, 7.771, 6.041], [0.085, 1.371, 9.704]], "Si": [[6.464, 8.196, 7.347], [1.743, 0.724, 4.859], [10.141, 6.402, 10.355]]}}, "structure_relaxed_by_dft": {"cubic_cell_side_angstrom": 10.745, "positions_angstrom": {"Al": [[7.28, 5.727, 9.125], [8.593, 6.443, 5.357], [6.717, 10.474, 3.187], [0.784, 8.89, 6.126], [3.511, 5.233, 4.567], [2.747, 4.283, 7.35], [1.704, 8.202, 8.934], [7.678, 3.965, 0.947], [8.572, 6.629, 2.295], [3.514, 7.341, 6.705], [9.3, 4.764, 7.563], [4.699, 2.278, 8.166], [7.549, 3.881, 3.619], [8.318, 9.439, 5.944], [9.407, 2.249, 9.61], [0.4, 10.605, 10.47], [5.028, 3.383, 2.52], [7.527, 2.872, 7.288], [9.08, 1.695, 2.093], [4.146, 5.754, 1.37], [9.983, 2.822, 4.963], [6.844, 0.238, 8.812]], "B": [[4.236, 1.243, 3.822], [0.497, 4.365, 9.377], [5.94, 8.027, 1.99], [0.985, 0.317, 2.229], [1.12, 4.767, 4.722], [5.396, 3.381, 5.584], [8.201, 10.451, 0.524], [5.133, 4.327, 10.326], [1.622, 6.056, 2.489], [10.74, 7.369, 3.764], [3.752, 6.357, 9.164]], "Na": [[4.477, 10.592, 6.248], [9.344, 8.751, 8.846], [1.467, 1.044, 7.929], [5.848, 6.76, 4.299], [3.479, 9.179, 1.143]], "O": [[1.911, 7.96, 7.169], [6.603, 7.213, 8.576], [6.722, 3.118, 2.121], [1.751, 10.349, 6.021], [5.786, 9.361, 2.201], [9.461, 10.118, 0.147], [7.972, 1.681, 8.566], [4.921, 8.421, 6.939], [10.629, 4.383, 4.524], [6.717, 4.877, 10.547], [4.907, 7.32, 1.461], [9.34, 7.2, 3.875], [2.447, 6.124, 1.47], [7.052, 7.395, 2.481], [0.606, 1.803, 5.219], [9.011, 6.003, 9.179], [9.728, 6.061, 6.559], [3.996, 2.032, 2.753], [8.799, 2.539, 3.657], [7.782, 10.168, 4.525], [1.952, 4.743, 5.804], [1.439, 10.407, 1.125], [5.212, 3.412, 9.33], [5.992, 3.212, 4.386], [0.175, 4.962, 10.591], [9.886, 9.259, 6.599], [3.232, 7.557, 9.486], [1.586, 4.563, 8.671], [7.553, 5.254, 4.716], [1.265, 9.829, 9.176], [3.762, 6.843, 5.096], [3.116, 2.608, 7.629], [10.706, 1.207, 2.163], [1.918, 5.218, 3.613], [5.879, 2.643, 6.702], [5.342, 0.482, 4.012], [9.012, 3.155, 6.404], [10.118, 3.686, 8.761], [7.96, 0.285, 1.847], [0.34, 7.415, 9.618], [3.673, 5.883, 7.825], [4.501, 5.031, 3.091], [4.417, 5.643, 10.116], [4.629, 4.047, 0.88], [7.174, 10.375, 10.386], [5.248, 0.659, 8.369], [7.258, 9.667, 7.548], [4.332, 4.188, 5.778], [8.777, 2.638, 0.5], [7.53, 4.516, 7.881], [8.409, 4.893, 2.239], [3.304, 1.281, 4.887], [1.596, 0.019, 3.425], [0.486, 6.797, 2.609], [0.746, 7.981, 4.648], [9.279, 7.025, 0.777], [7.445, 7.765, 6.028], [0.092, 1.377, 9.712]], "Si": [[6.453, 8.187, 7.332], [1.756, 0.734, 4.867], [10.126, 6.382, 10.343]]}}, "run_times": ["melt and quench on the learned potential PET-MAD-S 1.6 (with VASP's single points, to correct its pressure), 6 runs (97 to 102 atoms): 5,121 to 8,790 s each on 4 vCPUs (AMD EPYC).", "r²SCAN+rVV10 relaxation in VASP, 6 runs (97 to 102 atoms): 332 to 1,065 s each on 16 vCPUs (AMD EPYC, Intel Xeon).", "r²SCAN response to a field in VASP, 4 runs (97 to 102 atoms): 527 to 1,454 s each on 16 vCPUs (AMD EPYC, Intel Xeon).", "r²SCAN+rVV10 force constants in VASP, 4 runs (97 to 102 atoms): 799 to 1,468 s each on 16 vCPUs (AMD EPYC).", "r²SCAN+rVV10 elastic constants in VASP, 6 runs (97 to 102 atoms): 1,076 to 2,509 s each on 16 vCPUs (AMD EPYC, Intel Xeon).", "HSE06 levels in VASP, 4 runs (97 to 102 atoms): 78 to 185 s each on 16 vCPUs (Intel Xeon).", "r²SCAN optical spectrum in VASP, 4 runs (97 to 102 atoms): 510 to 1,225 s each on 16 vCPUs (AMD EPYC, Intel Xeon)."]}